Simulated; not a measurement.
{"series": "Core levels after adsorption of Mo(CO)6 on monoclinic HfO₂(-111)", "what_changes": "how the surface is ended", "about": "These values are gathered from the members' own records, and the series may have further members that aren't given here. A pair of members is compared in the methods that have both. The methods disagree on it if two put it in opposite orders, each by more than any stated margin, and it's otherwise too close to tell if one is within that margin. Signs are counted likewise. A percentage is null where the mean size is within the margin. Agreement between methods doesn't show that they're right.", "quantities": [{"quantity": "Mo 3d5/2 binding energy from the clean face's vacuum level, in eV", "methods_and_checks": ["Plane-wave PAW DFT in VASP 6.6.1, as the difference of total energies with and without a core hole, corrected on a surface for the hole's periodic images. Each functional takes the same structure, which r²SCAN+rVV10 in our DFT code relaxed, mostly from a learned potential's proposal. Each element's binding energies are tied to one measured line, so the functionals' agreement on their size shows little, and it's their changes between members that test them. The runs have a frozen core, and on our test molecules r²SCAN's 2p shifts of Al, Si, P and S were on average 6 to 7% larger than all-electron PySCF's, by up to 0.6 eV, and some metals' were off by as large a share or more. A small shift whose initial- and final-state parts nearly cancel can be off by a larger one. A member with unlike atoms of an element gives the sort that its note names. Unless the quantity names an element, that atom can be of another element from one member to the next, as the one that binds comes first. Outside metals each face has its own zero, its vacuum level, so a change of binding energy between faces includes that of their potentials, and spectra wouldn't show it as it stands. Members can differ in their site and coverage, and their own records have the known errors."], "members": [{"member": "bare monoclinic HfO₂(-111)", "note": "", "r²SCAN": 233.15, "HSE06": 233.22, "PBEsol": 233.05}, {"member": "fluorinated monoclinic HfO₂(-111), with 18.3 F per nm²", "note": "", "r²SCAN": 234.75, "HSE06": 234.77, "PBEsol": 234.63}, {"member": "hydroxylated monoclinic HfO₂(-111), with 2.3 terminal OH and 2.3 bridging OH per nm²", "note": "", "r²SCAN": 233.25, "HSE06": 233.31, "PBEsol": 233.13}, {"member": "hydroxylated monoclinic HfO₂(-111), with 2.3 terminal OH, 2.3 bridging OH and 2.3 H₂O per nm²", "note": "", "r²SCAN": 234.39, "HSE06": 234.42, "PBEsol": 234.28}], "agreement": {"margin": 0.1, "all methods": {"on_each_member's_sign": {"agree": 4, "disagree": 0}, "on_each_pair's_order": {"agree": 5, "disagree": 0, "too_close_to_tell": 1}}, "HSE06 against r²SCAN": {"on_each_member's_sign": {"agree": 4, "disagree": 0}, "on_each_pair's_order": {"agree": 5, "disagree": 0, "too_close_to_tell": 1}, "mean_difference": 0.045, "mean_absolute_difference_as_percent_of_the_mean_size": 0.0, "mean_absolute_difference_in_changes_between_members_as_percent_of_their_mean_size": 3.0}, "PBEsol against r²SCAN": {"on_each_member's_sign": {"agree": 4, "disagree": 0}, "on_each_pair's_order": {"agree": 5, "disagree": 0, "too_close_to_tell": 1}, "mean_difference": -0.112, "mean_absolute_difference_as_percent_of_the_mean_size": 0.0, "mean_absolute_difference_in_changes_between_members_as_percent_of_their_mean_size": 1.2}}}, {"quantity": "shift from free Mo(CO)6's Mo bonded to 6 C, in eV", "methods_and_checks": ["Plane-wave PAW DFT in VASP 6.6.1, as the difference of total energies with and without a core hole, corrected on a surface for the hole's periodic images. Each functional takes the same structure, which r²SCAN+rVV10 in our DFT code relaxed, mostly from a learned potential's proposal. Each element's binding energies are tied to one measured line, so the functionals' agreement on their size shows little, and it's their changes between members that test them. The runs have a frozen core, and on our test molecules r²SCAN's 2p shifts of Al, Si, P and S were on average 6 to 7% larger than all-electron PySCF's, by up to 0.6 eV, and some metals' were off by as large a share or more. A small shift whose initial- and final-state parts nearly cancel can be off by a larger one. A member with unlike atoms of an element gives the sort that its note names. Unless the quantity names an element, that atom can be of another element from one member to the next, as the one that binds comes first. Outside metals each face has its own zero, its vacuum level, so a change of binding energy between faces includes that of their potentials, and spectra wouldn't show it as it stands. Members can differ in their site and coverage, and their own records have the known errors."], "members": [{"member": "bare monoclinic HfO₂(-111)", "note": "", "r²SCAN": -1.7, "HSE06": -1.63, "PBEsol": -1.74}, {"member": "fluorinated monoclinic HfO₂(-111), with 18.3 F per nm²", "note": "", "r²SCAN": -0.1, "HSE06": -0.08, "PBEsol": -0.16}, {"member": "hydroxylated monoclinic HfO₂(-111), with 2.3 terminal OH and 2.3 bridging OH per nm²", "note": "", "r²SCAN": -1.6, "HSE06": -1.53, "PBEsol": -1.66}, {"member": "hydroxylated monoclinic HfO₂(-111), with 2.3 terminal OH, 2.3 bridging OH and 2.3 H₂O per nm²", "note": "", "r²SCAN": -0.45, "HSE06": -0.43, "PBEsol": -0.51}], "agreement": {"margin": 0.1, "all methods": {"on_each_member's_sign": {"agree": 3, "disagree": 0, "too_close_to_tell": 1}, "on_each_pair's_order": {"agree": 5, "disagree": 0, "too_close_to_tell": 1}}, "HSE06 against r²SCAN": {"on_each_member's_sign": {"agree": 3, "disagree": 0, "too_close_to_tell": 1}, "on_each_pair's_order": {"agree": 5, "disagree": 0, "too_close_to_tell": 1}, "mean_difference": 0.045, "mean_absolute_difference_as_percent_of_the_mean_size": 4.7, "mean_absolute_difference_in_changes_between_members_as_percent_of_their_mean_size": 3.4}, "PBEsol against r²SCAN": {"on_each_member's_sign": {"agree": 3, "disagree": 0, "too_close_to_tell": 1}, "on_each_pair's_order": {"agree": 5, "disagree": 0, "too_close_to_tell": 1}, "mean_difference": -0.055, "mean_absolute_difference_as_percent_of_the_mean_size": 5.7, "mean_absolute_difference_in_changes_between_members_as_percent_of_their_mean_size": 1.0}}}, {"quantity": "O 1s binding energy from the clean face's vacuum level, in eV", "methods_and_checks": ["Plane-wave PAW DFT in VASP 6.6.1, as the difference of total energies with and without a core hole, corrected on a surface for the hole's periodic images. Each functional takes the same structure, which r²SCAN+rVV10 in our DFT code relaxed, mostly from a learned potential's proposal. Each element's binding energies are tied to one measured line, so the functionals' agreement on their size shows little, and it's their changes between members that test them. The runs have a frozen core, and on our test molecules r²SCAN's 2p shifts of Al, Si, P and S were on average 6 to 7% larger than all-electron PySCF's, by up to 0.6 eV, and some metals' were off by as large a share or more. A small shift whose initial- and final-state parts nearly cancel can be off by a larger one. A member with unlike atoms of an element gives the sort that its note names. Unless the quantity names an element, that atom can be of another element from one member to the next, as the one that binds comes first. Outside metals each face has its own zero, its vacuum level, so a change of binding energy between faces includes that of their potentials, and spectra wouldn't show it as it stands. Members can differ in their site and coverage, and their own records have the known errors."], "members": [{"member": "bare monoclinic HfO₂(-111)", "note": "", "r²SCAN": 537.53, "HSE06": 537.5, "PBEsol": 537.55}, {"member": "fluorinated monoclinic HfO₂(-111), with 18.3 F per nm²", "note": "", "r²SCAN": 539.74, "HSE06": 539.72, "PBEsol": 539.7}, {"member": "hydroxylated monoclinic HfO₂(-111), with 2.3 terminal OH and 2.3 bridging OH per nm²", "note": "", "r²SCAN": 537.64, "HSE06": 537.62, "PBEsol": 537.64}, {"member": "hydroxylated monoclinic HfO₂(-111), with 2.3 terminal OH, 2.3 bridging OH and 2.3 H₂O per nm²", "note": "", "r²SCAN": 539.29, "HSE06": 539.29, "PBEsol": 539.24}], "agreement": {"margin": 0.1, "all methods": {"on_each_member's_sign": {"agree": 4, "disagree": 0}, "on_each_pair's_order": {"agree": 5, "disagree": 0, "too_close_to_tell": 1}}, "HSE06 against r²SCAN": {"on_each_member's_sign": {"agree": 4, "disagree": 0}, "on_each_pair's_order": {"agree": 6, "disagree": 0}, "mean_difference": -0.0175, "mean_absolute_difference_as_percent_of_the_mean_size": 0.0, "mean_absolute_difference_in_changes_between_members_as_percent_of_their_mean_size": 1.1}, "PBEsol against r²SCAN": {"on_each_member's_sign": {"agree": 4, "disagree": 0}, "on_each_pair's_order": {"agree": 5, "disagree": 0, "too_close_to_tell": 1}, "mean_difference": -0.0175, "mean_absolute_difference_as_percent_of_the_mean_size": 0.0, "mean_absolute_difference_in_changes_between_members_as_percent_of_their_mean_size": 3.0}}}, {"quantity": "shift from free Mo(CO)6's O bonded to C, in eV", "methods_and_checks": ["Plane-wave PAW DFT in VASP 6.6.1, as the difference of total energies with and without a core hole, corrected on a surface for the hole's periodic images. Each functional takes the same structure, which r²SCAN+rVV10 in our DFT code relaxed, mostly from a learned potential's proposal. Each element's binding energies are tied to one measured line, so the functionals' agreement on their size shows little, and it's their changes between members that test them. The runs have a frozen core, and on our test molecules r²SCAN's 2p shifts of Al, Si, P and S were on average 6 to 7% larger than all-electron PySCF's, by up to 0.6 eV, and some metals' were off by as large a share or more. A small shift whose initial- and final-state parts nearly cancel can be off by a larger one. A member with unlike atoms of an element gives the sort that its note names. Unless the quantity names an element, that atom can be of another element from one member to the next, as the one that binds comes first. Outside metals each face has its own zero, its vacuum level, so a change of binding energy between faces includes that of their potentials, and spectra wouldn't show it as it stands. Members can differ in their site and coverage, and their own records have the known errors."], "members": [{"member": "bare monoclinic HfO₂(-111)", "note": "", "r²SCAN": -2.26, "HSE06": -2.29, "PBEsol": -2.24}, {"member": "fluorinated monoclinic HfO₂(-111), with 18.3 F per nm²", "note": "", "r²SCAN": -0.04, "HSE06": -0.07, "PBEsol": -0.1}, {"member": "hydroxylated monoclinic HfO₂(-111), with 2.3 terminal OH and 2.3 bridging OH per nm²", "note": "", "r²SCAN": -2.15, "HSE06": -2.18, "PBEsol": -2.16}, {"member": "hydroxylated monoclinic HfO₂(-111), with 2.3 terminal OH, 2.3 bridging OH and 2.3 H₂O per nm²", "note": "", "r²SCAN": -0.49, "HSE06": -0.5, "PBEsol": -0.56}], "agreement": {"margin": 0.1, "all methods": {"on_each_member's_sign": {"agree": 3, "disagree": 0, "too_close_to_tell": 1}, "on_each_pair's_order": {"agree": 5, "disagree": 0, "too_close_to_tell": 1}}, "HSE06 against r²SCAN": {"on_each_member's_sign": {"agree": 3, "disagree": 0, "too_close_to_tell": 1}, "on_each_pair's_order": {"agree": 6, "disagree": 0}, "mean_difference": -0.025, "mean_absolute_difference_as_percent_of_the_mean_size": 2.0, "mean_absolute_difference_in_changes_between_members_as_percent_of_their_mean_size": 0.7}, "PBEsol against r²SCAN": {"on_each_member's_sign": {"agree": 3, "disagree": 0, "too_close_to_tell": 1}, "on_each_pair's_order": {"agree": 5, "disagree": 0, "too_close_to_tell": 1}, "mean_difference": -0.03, "mean_absolute_difference_as_percent_of_the_mean_size": 3.2, "mean_absolute_difference_in_changes_between_members_as_percent_of_their_mean_size": 3.8}}}, {"quantity": "C 1s binding energy from the clean face's vacuum level, in eV", "methods_and_checks": ["Plane-wave PAW DFT in VASP 6.6.1, as the difference of total energies with and without a core hole, corrected on a surface for the hole's periodic images. Each functional takes the same structure, which r²SCAN+rVV10 in our DFT code relaxed, mostly from a learned potential's proposal. Each element's binding energies are tied to one measured line, so the functionals' agreement on their size shows little, and it's their changes between members that test them. The runs have a frozen core, and on our test molecules r²SCAN's 2p shifts of Al, Si, P and S were on average 6 to 7% larger than all-electron PySCF's, by up to 0.6 eV, and some metals' were off by as large a share or more. A small shift whose initial- and final-state parts nearly cancel can be off by a larger one. A member with unlike atoms of an element gives the sort that its note names. Unless the quantity names an element, that atom can be of another element from one member to the next, as the one that binds comes first. Outside metals each face has its own zero, its vacuum level, so a change of binding energy between faces includes that of their potentials, and spectra wouldn't show it as it stands. Members can differ in their site and coverage, and their own records have the known errors."], "members": [{"member": "bare monoclinic HfO₂(-111)", "note": "Its energy was slow to settle, probably as electrons drifted into a level that the hole pulls down, so every functional's value may include some or all of that transfer.", "r²SCAN": 292.08, "HSE06": 292.38, "PBEsol": 292.09}, {"member": "fluorinated monoclinic HfO₂(-111), with 18.3 F per nm²", "note": "", "r²SCAN": 293.28, "HSE06": 293.67, "PBEsol": 293.23}, {"member": "hydroxylated monoclinic HfO₂(-111), with 2.3 terminal OH and 2.3 bridging OH per nm²", "note": "Its energy was slow to settle, probably as electrons drifted into a level that the hole pulls down, so every functional's value may include some or all of that transfer.", "r²SCAN": 292.17, "HSE06": 292.47, "PBEsol": 292.16}, {"member": "hydroxylated monoclinic HfO₂(-111), with 2.3 terminal OH, 2.3 bridging OH and 2.3 H₂O per nm²", "note": "Its energy was slow to settle, probably as electrons drifted into a level that the hole pulls down, so every functional's value may include some or all of that transfer. Its values, but for PBEsol's, are from a second start, which stops sooner, with less transfer of electrons, and where a transfer is real the first may be the better.", "HSE06": 293.33, "PBEsol": 292.87}]}, {"quantity": "shift from free Mo(CO)6's C bonded to O and Mo, in eV", "methods_and_checks": ["Plane-wave PAW DFT in VASP 6.6.1, as the difference of total energies with and without a core hole, corrected on a surface for the hole's periodic images. Each functional takes the same structure, which r²SCAN+rVV10 in our DFT code relaxed, mostly from a learned potential's proposal. Each element's binding energies are tied to one measured line, so the functionals' agreement on their size shows little, and it's their changes between members that test them. The runs have a frozen core, and on our test molecules r²SCAN's 2p shifts of Al, Si, P and S were on average 6 to 7% larger than all-electron PySCF's, by up to 0.6 eV, and some metals' were off by as large a share or more. A small shift whose initial- and final-state parts nearly cancel can be off by a larger one. A member with unlike atoms of an element gives the sort that its note names. Unless the quantity names an element, that atom can be of another element from one member to the next, as the one that binds comes first. Outside metals each face has its own zero, its vacuum level, so a change of binding energy between faces includes that of their potentials, and spectra wouldn't show it as it stands. Members can differ in their site and coverage, and their own records have the known errors."], "members": [{"member": "bare monoclinic HfO₂(-111)", "note": "Its energy was slow to settle, probably as electrons drifted into a level that the hole pulls down, so every functional's value may include some or all of that transfer.", "r²SCAN": -1.32, "HSE06": -1.39, "PBEsol": -1.31}, {"member": "fluorinated monoclinic HfO₂(-111), with 18.3 F per nm²", "note": "", "r²SCAN": -0.11, "HSE06": -0.09, "PBEsol": -0.17}, {"member": "hydroxylated monoclinic HfO₂(-111), with 2.3 terminal OH and 2.3 bridging OH per nm²", "note": "Its energy was slow to settle, probably as electrons drifted into a level that the hole pulls down, so every functional's value may include some or all of that transfer.", "r²SCAN": -1.23, "HSE06": -1.29, "PBEsol": -1.24}, {"member": "hydroxylated monoclinic HfO₂(-111), with 2.3 terminal OH, 2.3 bridging OH and 2.3 H₂O per nm²", "note": "Its energy was slow to settle, probably as electrons drifted into a level that the hole pulls down, so every functional's value may include some or all of that transfer. Its values, but for PBEsol's, are from a second start, which stops sooner, with less transfer of electrons, and where a transfer is real the first may be the better.", "HSE06": -0.43, "PBEsol": -0.53}]}, {"quantity": "shift from the substrate's own line, of a surface atom that the species has changed, in eV", "methods_and_checks": ["Plane-wave PAW DFT in VASP 6.6.1, as the difference of total energies with and without a core hole, corrected on a surface for the hole's periodic images. Each functional takes the same structure, which r²SCAN+rVV10 in our DFT code relaxed, mostly from a learned potential's proposal. Each element's binding energies are tied to one measured line, so the functionals' agreement on their size shows little, and it's their changes between members that test them. The runs have a frozen core, and on our test molecules r²SCAN's 2p shifts of Al, Si, P and S were on average 6 to 7% larger than all-electron PySCF's, by up to 0.6 eV, and some metals' were off by as large a share or more. A small shift whose initial- and final-state parts nearly cancel can be off by a larger one. A member with unlike atoms of an element gives the sort that its note names. Unless the quantity names an element, that atom can be of another element from one member to the next, as the one that binds comes first. Outside metals each face has its own zero, its vacuum level, so a change of binding energy between faces includes that of their potentials, and spectra wouldn't show it as it stands. Members can differ in their site and coverage, and their own records have the known errors."], "members": [{"member": "bare monoclinic HfO₂(-111)", "note": "4f7/2 of surface Hf bonded to 6 O, and to O of the species; its sort is unchecked against measurements", "r²SCAN": 0.06, "HSE06": 0.09, "PBEsol": 0.04}, {"member": "fluorinated monoclinic HfO₂(-111), with 18.3 F per nm²", "note": "4f7/2 of surface Hf bonded to 3 O and 4 F, and to O of the species; its own record has a doubt; its sort is unchecked against measurements. Its energy was slow to settle, probably as electrons drifted into a level that the hole pulls down, so every functional's value may include some or all of that transfer.", "HSE06": 1.01, "PBEsol": 0.92}, {"member": "hydroxylated monoclinic HfO₂(-111), with 2.3 terminal OH and 2.3 bridging OH per nm²", "note": "4f7/2 of surface Hf bonded to 6 O, and to O of the species; its sort is unchecked against measurements", "r²SCAN": 0.08, "HSE06": 0.1, "PBEsol": 0.07}, {"member": "hydroxylated monoclinic HfO₂(-111), with 2.3 terminal OH, 2.3 bridging OH and 2.3 H₂O per nm²", "note": "4f7/2 of surface Hf bonded to 6 O, and to O of the species; its sort is unchecked against measurements", "r²SCAN": 0.31, "HSE06": 0.34, "PBEsol": 0.3}]}]}